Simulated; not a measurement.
{"formula": "Y4Te3S", "space_group": "Cmmm", "property": "plasma frequency and Fermi velocity", "method": {"name": "r²SCAN+rVV10", "program": "The DFT code and BoltzTraP2 26.3.1", "known_error": "In our tests on 28 metals, its plasma frequencies missed the measured ones by 13% in the median and were mostly too high, most of all in the magnets Fe and FeSn, at 1.7 and 2.6 times the measured."}, "notes": ["BoltzTraP2 interpolated the bands from 1088 irreducible k-points. The sums over the Fermi surface are at 300 K, without spin–orbit coupling. The plasma frequency is Drude's, unscreened. All electrons are taken to have one mean free path λ, which isn't calculated. Correlations that make electrons heavier are left out."], "structure": {"cell": {"a": 8.584, "b": 12.045, "c": 4.183}, "sites": [["Y", "4g", 0.2125, 0, 0], ["Y", "4j", 0, 0.2245, 0.5], ["Te", "2c", 0.5, 0, 0.5], ["Te", "4e", 0.25, 0.25, 0], ["S", "2d", 0, 0, 0.5]], "relaxed_in": "r²SCAN+rVV10", "starting_structure": "a calculated one from the Alexandria database"}, "values": {"plasma_frequency_eV": 2.45, "rms_fermi_velocity_1e5_m_per_s": 4.14, "resistivity_times_mean_free_path_1e-16_ohm_m2": 36.9, "lowest_plasma_frequency_eV": 1.73, "highest_plasma_frequency_eV": 3.28, "resistivity_times_mean_free_path_along_best_axis_1e-16_ohm_m2": 22.8, "resistivity_times_mean_free_path_along_worst_axis_1e-16_ohm_m2": 69.0}, "ground_state": {"method": "r²SCAN+rVV10", "program": "dft", "energy_above_hull_meV_per_atom": 54, "magnetic_order": "none"}, "notes_on_the_results": {"notes": ["The plasma frequency is 3.28 eV along c, 2.06 along b and 1.73 along a, with a root mean square of 2.45. On their own k-mesh, these sums have 0.36 states per eV and atom at the Fermi level.", "The resistivity times λ is 22.8 × 10⁻¹⁶ Ω m² along c, 43.3 along b and 69.0 along a, with a harmonic mean of 36.9."]}, "run_times": {"this_property": ["r²SCAN+rVV10 single point with band energies, 7 runs (8 atoms, 240 k-points): from 5 s (bands at 64 k-points) to 17 s (bands at 176 k-points) on 16 vCPUs, summing to 74 s.", "BoltzTraP2, band interpolation and Boltzmann transport, 4 runs (8 atoms, 4 bands): from 3 s (176 irreducible k-points) to 9 s (1,088 irreducible k-points) on 4 vCPUs (AMD EPYC), summing to 21 s.", "Together these used 21 vCPU-minutes."]}}